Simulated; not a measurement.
{"formula": "FeSiP3O11", "space_group": "R-3c", "property": "magnetic ground state among collinear orders", "method": {"name": "r²SCAN+U (U = 2.5 eV on Fe)", "program": "dft", "known_error": "On oxides and halides with a U in our tests, it told rightly whether a magnet has a net moment or is an antiferromagnet in 158 of 184, missed measured ordered moments by 0.3 μB on average, and gave an order to 10 of 11 that really have none. Its competing phases and elements may have used one too. Put on one zero, their energies agreed within 0.13 meV per atom in nine of ten, but about one magnetic run in fifty ended in another state."}, "notes": ["The moments are spins alone, and a site's is that within a sphere whose radius is about 0.4 of its atom's shortest bond.", "A label such as O4 counts that element's sites, in the structure's order.", "In our tests on oxides, the gap in r²SCAN with a U missed measured ones by 0.5 eV on average, and was about as often too wide as too narrow."], "caution": "Some of these results are doubtful; see the notes after them.", "values": {"magnetic_order": "antiferromagnetic", "kind_of_order_is_decided_in_this_method": true, "net_moment_μB_per_formula_unit": 0.0, "site_moments_μB": {"Fe": [4.11, -4.11], "O4": [0.06, -0.06], "O5": [0.05, -0.05]}, "list_of_orders": [{"order": "the ground state's order (spins opposed in all of the Fe–Fe pairs at 4.85 Å and all at 7.22 Å)", "energy_meV_per_magnetic_atom": -1.6}, {"order": "spins opposed in all of the Fe–Fe pairs at 4.85 Å and none at 7.22 Å", "energy_meV_per_magnetic_atom": -1.1}, {"order": "spins opposed in 2/3 of the Fe–Fe pairs at 4.85 Å and none at 7.22 Å", "energy_meV_per_magnetic_atom": -1.0}, {"order": "spins opposed in 2/3 of the Fe–Fe pairs at 4.85 Å and all at 7.22 Å", "energy_meV_per_magnetic_atom": -1.0}, {"order": "parallel spins", "energy_meV_per_magnetic_atom": 0}]}, "structure": {"cell": {"a": 8.326, "c": 39.23}, "sites": [["Fe", "12c", 0, 0, 0.158], ["Si", "12c", 0, 0, 0.0402], ["P", "36f", 0.0005, 0.2945, 0.2133], ["O", "6b", 0, 0, 0], ["O", "18e", 0.2101, 0, 0.25], ["O", "36f", 0.0434, 0.2016, 0.5534], ["O", "36f", 0.0771, 0.2199, 0.8719], ["O", "36f", 0.0898, 0.2256, 0.1887]], "relaxed_in": "r²SCAN+U (U = 2.5 eV on Fe)", "starting_structure": "a measured one from the Crystallography Open Database"}, "ground_state": {"method": "r²SCAN+U", "program": "dft", "energy_above_hull_meV_per_atom": 0}, "notes_on_the_results": {"notes": ["By their coarse meshes of k-points, the list's energies can be several meV off.", "Spins are opposed in all of the Fe–Fe pairs at 4.85 Å. The spins form alternating (012) layers, 2.5 to 4.3 Å apart.", "This is the lowest state found from ten collinear starts. The list's distances and energies, per Fe, are from rougher runs with fewer k-points, on the structure relaxed from parallel spins. With the full k-points, and relaxed only where that promised a gain, this state lies 1.6 meV per Fe below parallel spins. Relaxing this order promised next to no gain, so its structure is the one to which the parallel start relaxed. The list leaves out further states, from −0.8 up."]}}